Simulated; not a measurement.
{"formula": "Mg2OsH4", "space_group": "Cmcm", "property": "refractive index and optical absorption", "method": {"name": "r²SCAN by independent particles, moved to HSE06's gap, without excitons, local fields, phonons or spin–orbit coupling", "program": "dft", "known_error": "In our tests on 54 crystals with direct gaps over 1.2 eV, it missed the refractive index measured below the gap by 3% on average, while Abbe numbers were about a quarter too high, and absorption near the edge was often only half the measured."}, "notes": ["If p, d or f levels of Os form a band edge, spin–orbit coupling mixes them, which can brighten a weak or forbidden transition, though not one that parity forbids, and can shrink the spread between polarisations.", "The onsets share the error of HSE06's gap. In our tests on 13 compounds of Ru, Rh or Os without moments, to which it gave under 2.3 eV, HSE06's gap was always wider than the measured one, by 0.35 eV on average.", "Coordinates of k are in the reciprocal axes of the conventional cell.", "The remaining notes are on the crystal's structure and ground state.", "The gap in r²SCAN is typically 20 to 30% too narrow, by our tests.", "With spin–orbit coupling a gap in r²SCAN is usually too narrow, so it needn't be nearer the real one than the gap without."], "caution": "Some of these results are doubtful; see the notes after them.", "values": {"refractive_index_at_long_wavelengths": 2.38, "electronic_permittivity": 5.68, "refractive_index_at_589_nm": 2.51, "refractive_index_at_589_nm_by_polarisation": {"along a": 2.36, "along b": 2.54, "along c": 2.63}, "birefringence_at_long_wavelengths": 0.193, "birefringence_at_589_nm": 0.264, "abbe_number": null, "onset_of_direct_absorption_at_1_per_μm_eV": 3.24, "onset_above_band_gap_eV": 0.95, "onset_of_direct_absorption_at_10_per_μm_eV": 3.47, "direct_absorption_at_589_nm_per_μm": 0, "efficiency_of_an_ideal_solar_cell_0.5_μm_thick_by_direct_absorption_percent": 2.3}, "structure": {"cell": {"a": 7.041, "b": 8.384, "c": 4.808}, "sites": [["Mg", "8g", 0.2067, 0.1413, 0.25], ["Os", "4c", 0, 0.8658, 0.25], ["H", "8f", 0, 0.2808, 0.5149], ["H", "8g", 0.2396, 0.8853, 0.25]], "relaxed_in": "r²SCAN", "starting_structure": "a calculated one, made by putting other elements into a structure from the Materials Project or the Crystallography Open Database and relaxing it with the learned potential PET-OMat"}, "ground_state": {"method": "r²SCAN", "program": "dft", "energy_above_hull_meV_per_atom": 0, "magnetic_order": "none"}, "notes_on_the_results": {"notes": ["Every transition is moved up by 0.71 eV, which makes the least direct gap 3.01 eV, as in HSE06. The band gap in HSE06 is 2.29 eV, and without phonons nothing is absorbed between the two.", "The transition across r²SCAN's least direct gap, at a point near k = (0, 0.37, 0), is weak: its Kane energy 2|p|²/m is 0.11 eV, as a mean over polarisations (0.00 along a, 0.33 along b and 0.00 along c). The first transition at that point whose mean Kane energy is 1 eV or more lies 1.48 eV higher.", "Some polarisation reaches 1 per μm at 3.05 eV, and at 3.36 eV all of them do, a spread of 0.31 eV. By axis, it is first reached at 3.36 eV along a, 3.05 eV along b and 3.25 eV along c.", "Up to 10 eV, the mean ε₂, smoothed by 0.1 eV, has peaks of 6.4 at 4.9 eV and 7.5 at 8.3 eV.", "The mean index rises by 0.1141 from 656 to 486 nm, for an Abbe number of 13.3, which doesn't count, since with phonons the crystal would absorb some of that light across its indirect gap.", "Sunlight (AM1.5G) offers 9.1 mA/cm² above the band gap of 2.29 eV, of which a film 500 nm thick on a mirror, with no reflection at its front, absorbs 1.3 by direct transitions. With only the radiative loss of a perfect absorber with that gap, a film's efficiency would be 2.3%. With so indirect a gap a real film also absorbs with a phonon's help, as silicon does, and could be far more efficient.", "Spin–orbit coupling, which is left out, narrows the least direct gap by 0.22 eV, and may move the onsets by as much."]}, "run_times": {"this_property": ["HSE06 single point with band energies (14 atoms, 105 k-points, bands at 7 k-points): 10 s on 16 vCPUs (AMD EPYC).", "r²SCAN single point with independent-particle optics (14 atoms, 120 k-points, 60-point k-mesh for the optics, 85 bands, k·p interpolation between the k-points): 55 s on 4 vCPUs (Intel Xeon).", "r²SCAN single point with independent-particle optics (14 atoms, 120 k-points, 1 k-point for the optics, 29 empty bands): 14 s on 4 vCPUs (Intel Xeon).", "Together these used 7.3 vCPU-minutes."]}}